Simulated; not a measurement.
{"formula": "RaCaBr4", "space_group": "P2/c", "property": "electric field gradients and quadrupole couplings", "method": {"name": "r²SCAN+rVV10", "program": "dft", "known_error": "In our tests on 74 crystals, 83 quadrupole couplings of various elements lay typically 10% from the measured ones, and within 25% four times in five, though small ones can be far off."}, "notes": ["The gradients are for atoms at rest. Vzz is the tensor's principal value of largest size. A coupling is the size of eQVzz/h, for the isotope's tabulated quadrupole moment Q (Stone, IAEA, INDC(NDS)-0833, 2021). A site's number counts its element's sites in the structure's order.", "We haven't compared a gradient at Ra with measurement, so the known error doesn't cover it.", "The values leave out spin–orbit coupling.", "The remaining notes are on the crystal's structure and ground state.", "Nearly all the compounds of Ra from which the hull is built are copies of like elements' compounds, so a missing competing phase is likelier than usual.", "The gap of a halide in r²SCAN+rVV10 is typically 25 to 35% too narrow, by our tests.", "With spin–orbit coupling a gap in r²SCAN+rVV10 is usually too narrow, so it needn't be nearer the real one than the gap without."], "caution": "Some of these results are doubtful; see the notes after them.", "values": {"sites": {"Ra": {"Vzz_1e21_V_per_m2": -6.94, "asymmetry": 0.46}, "Ca": {"Vzz_1e21_V_per_m2": 1.09, "asymmetry": 0.9, "isotope": "43Ca", "quadrupole_coupling_size_MHz": 1.08, "highest_NQR_line_MHz": 0.211}, "Br1": {"Vzz_1e21_V_per_m2": 3.29, "asymmetry": 0.88, "Vzz_axis": "at 29° to its shortest bond (to Ca)", "isotope": "79Br", "quadrupole_coupling_size_MHz": 24.6, "highest_NQR_line_MHz": 13.8}, "Br2": {"Vzz_1e21_V_per_m2": 6.88, "asymmetry": 0.67, "Vzz_axis": "at 19° to its shortest bond (to Ca)", "isotope": "79Br", "quadrupole_coupling_size_MHz": 51.4, "highest_NQR_line_MHz": 27.5}}}, "structure": {"cell": {"a": 7.437, "b": 7.703, "c": 7.717, "beta": 100.35}, "sites": [["Ra", "2e", 0, 0.2321, 0.25], ["Ca", "2f", 0.5, 0.6678, 0.25], ["Br", "4g", 0.2595, 0.4399, 0.9917], ["Br", "4g", 0.2582, 0.0677, 0.6027]], "relaxed_in": "r²SCAN+rVV10", "starting_structure": "a guess, made by putting other elements into another crystal's structure, with its cell estimated from like compounds, by learned potentials and a fit to DFT's volumes"}, "ground_state": {"method": "r²SCAN+rVV10", "program": "dft", "energy_above_hull_meV_per_atom": 31, "magnetic_order": "none"}, "notes_on_the_results": {"notes": ["By Löwdin's projections, Br1's p orbital along the axis of Vzz holds 1.81 electrons, and the two across it 1.83 each on average; Br2's p orbital along the axis of Vzz holds 1.79 electrons, and the two across it 1.85 each on average. These counts move charge from anions to cations, so they compare only between sites with like neighbours, and to about 0.03 electron. In our tests an imbalance of under 0.2 electron followed the gradient poorly.", "Where the asymmetry is near 1, Vzz's sign and axis say little."]}, "run_times": {"this_property": ["r²SCAN+rVV10 single point with electric field gradients (12 atoms, 90 k-points): 14 s on 16 vCPUs (Intel Xeon).", "r²SCAN+rVV10 single point (12 atoms, 90 k-points): 22 s on 16 vCPUs (Intel Xeon).", "Together these used 9.6 vCPU-minutes."]}}